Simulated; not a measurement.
{"formula": "CePd2Sn4", "space_group": "Cmcm", "property": "a calculation that gave no result", "of": {"calculation": "small strains"}, "method": {"name": "small strains, for the crystal as relaxed in r²SCAN", "program": "The DFT code for the ground state"}, "notes": ["The remaining notes are on the crystal's structure and ground state.", "r²SCAN leaves the 4f electron of trivalent Ce at the Fermi level, which can make an insulator a metal. A partly filled 4f shell has several states in r²SCAN, and a calculation can end in one that is up to 0.1 eV per atom above the lowest. r²SCAN puts grey tin, the reference for Sn, about 0.1 eV per atom too far below white tin, the metal (against the real difference in Mehl et al., arXiv:2010.07168). So a metal's formation energy can be about 0.1 eV too high for each Sn atom, as our fit to measured intermetallics also finds, with a wide scatter. That changes its energy above the hull only where elemental Sn is a competing phase.", "r²SCAN can give a metal moments that are too large, or that the real one lacks, and can choose the wrong order."], "caution": "The crystal's structure or ground state is in some doubt; see the notes after the results.", "structure": {"cell": {"a": 16.461, "b": 6.342, "c": 6.168}, "sites": [["Ce", "4c", 0, 0.2305, 0.25], ["Pd", "8e", 0.171, 0, 0], ["Sn", "8g", 0.0872, 0.722, 0.25], ["Sn", "8g", 0.2013, 0.349, 0.25]], "relaxed_in": "r²SCAN", "starting_structure": "a calculated one from the Materials Project"}, "ground_state": {"method": "r²SCAN", "program": "dft", "energy_above_hull_meV_per_atom": 3, "magnetic_order": "ferromagnetic", "kind_of_order_is_decided_in_this_method": false}, "notes_on_the_results": {"notes": ["A strained cell's electrons did not reach self-consistency.", "The remaining notes are on the crystal's structure and ground state.", "The magnetic order is undecided, since the lowest states are too close to rank with confidence.", "A distortion to a lower symmetry strains the crystal by up to 0.2% and shifts atoms by up to 0.01 Å, which is averaged out in the structure that is given."]}, "run_times": {"this_calculation": ["r²SCAN relaxation in a fixed cell for the elastic constants, with its SCF unconverged, 9 runs (28 atoms, 5×5×5 k-mesh, spin-polarised): from 15 min to 2.8 h on 16 vCPUs, summing to 7.0 h.", "r²SCAN relaxation in a fixed cell for the elastic constants, 3 runs (28 atoms, 5×5×5 k-mesh, spin-polarised, 4 steps): 17 to 50 min each on 16 vCPUs, summing to 93 min.", "Together these used 137 vCPU-hours."]}}